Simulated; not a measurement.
{"formula": "CsZn4As3", "space_group": "P4/mmm", "property": "refractive index and optical absorption", "method": {"name": "r²SCAN by independent particles, moved to HSE06's gap, without excitons, local fields, phonons or spin–orbit coupling", "program": "dft", "known_error": "In our tests on 54 crystals with direct gaps over 1.2 eV, it missed the refractive index measured below the gap by 3% on average, while Abbe numbers were about a quarter too high, and absorption near the edge was often only half the measured."}, "caution": "Some of these results are doubtful; see the notes after them.", "structure": {"cell": {"a": 4.171, "c": 10.708}, "sites": [["Cs", "1a", 0, 0, 0], ["Zn", "4i", 0, 0.5, 0.3473], ["As", "1b", 0, 0, 0.5], ["As", "2h", 0.5, 0.5, 0.2206]], "relaxed_in": "r²SCAN", "starting_structure": "a measured one from the Crystallography Open Database"}, "values": {"refractive_index_at_long_wavelengths": 3.16, "electronic_permittivity": 9.98, "refractive_index_at_589_nm": 3.71, "refractive_index_at_589_nm_by_polarisation": {"across c": 3.8, "along c": 3.54}, "birefringence_at_long_wavelengths": 0.147, "birefringence_at_589_nm": 0.26, "abbe_number": null, "onset_of_direct_absorption_at_1_per_μm_eV": 1.77, "onset_above_band_gap_eV": 1.18, "onset_of_direct_absorption_at_10_per_μm_eV": 2.73, "direct_absorption_at_589_nm_per_μm": 3.3, "efficiency_of_an_ideal_solar_cell_0.5_μm_thick_by_direct_absorption_percent": 8.4}, "ground_state": {"method": "r²SCAN", "program": "dft", "energy_above_hull_meV_per_atom": 0, "magnetic_order": "none"}, "notes_on_the_results": {"notes": ["Every transition is moved up by 0.39 eV, which makes the least direct gap 0.59 eV, as in HSE06. That is also its band gap.", "The transition across r²SCAN's least direct gap, at Γ, is weak: its Kane energy 2|p|²/m is 0.04 eV, as a mean over polarisations (0.06 across c and 0.00 along c). That is summed over the 2 transitions within about 0.03 eV of the lowest. The first transition at that point whose mean Kane energy is 1 eV or more lies 1.11 eV higher.", "Direct absorption that is under 1 per μm, but can still matter in a thick piece, begins at the least direct gap of 0.59 eV.", "Some polarisation reaches 1 per μm at 1.73 eV, and at 1.89 eV all of them do, a spread of 0.16 eV. By axis, it is first reached at 1.73 eV across c and 1.89 eV along c.", "Up to 8 eV, the mean ε₂, smoothed, has peaks of 0.28 at 0.7 eV and 20 at 3.9 eV.", "Light of 589 nm lies above the direct gap, so the index there is the real part of a complex one, which we haven't tested and which can change fast with the wavelength. The mean index rises by 0.3551 from 656 to 486 nm, for an Abbe number of 7.6, which doesn't count, since the crystal absorbs at or near those wavelengths.", "Sunlight (AM1.5G) offers 62.6 mA/cm² above the band gap of 0.59 eV, of which a film 500 nm thick on a mirror, with no reflection at its front, absorbs 29.9. With only the radiative loss of a perfect absorber with that gap, a film's efficiency would be 8.4%. That is as uncertain as the absorption near the edge.", "The shift exceeds the gap that it corrects, so the strength of the absorption near the edge is uncertain.", "Spin–orbit coupling, which is left out, narrows the least direct gap by 0.11 eV, and may move the onsets by as much.", "The onsets share the error of HSE06's gap. In our tests on 27 semiconductors to which it gave under 1 eV, HSE06 missed the measured gap by 0.2 eV on average.", "The remaining notes are on the crystal's structure and ground state.", "Learned potentials relaxed some other structures of this formula and put them higher, and DFT didn't calculate them, so one may still be lower.", "In r²SCAN, a gap as narrow as this crystal's is often half the real one, or less."]}, "run_times": {"this_property": ["HSE06 single point with band energies, 6 runs (8 atoms, 147 k-points): from 36 s (bands at 6 k-points) to 40 s (bands at 9 k-points) on 16 vCPUs (AMD EPYC), summing to 3.8 min.", "r²SCAN single point with independent-particle optics, 2 runs (8 atoms, 196 k-points): 10 s (1 k-point for the optics, 11 empty bands) and 2.6 min (36 empty bands) on 4 vCPUs (AMD EPYC).", "Together these used 72 vCPU-minutes."]}}